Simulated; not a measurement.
{"formula": "Tl6PuBr8", "space_group": "P-31m", "property": "electric field gradients and quadrupole couplings", "method": {"name": "r²SCAN+U (U = 1 eV on Pu)", "program": "dft", "known_error": "In our tests on 74 crystals, none a known magnet or with a U, 83 quadrupole couplings lay typically 10% from the measured ones, but small ones can be far off, and in four salts with nearly degenerate d orbitals Fe's Mössbauer splittings were mostly 1.6 to 3 times too large."}, "notes": ["The gradients are for atoms at rest. Vzz is the tensor's principal value of largest size. A coupling is the size of eQVzz/h, for the isotope's tabulated quadrupole moment Q (Stone, IAEA, INDC(NDS)-0833, 2021). A site's number counts its element's sites in the structure's order.", "Spin–orbit coupling is left out, which can move the gradients at and beside Tl and Pu. In our tests it moved some heavy elements' by next to nothing, and Bi's in Bi₂Se₃ by over half.", "We haven't compared a gradient at Tl with measurement, so the known error doesn't cover it.", "The gradients are those of the magnetic state, whose order, uneven filling of the orbitals or slight distortion can give a site a gradient or an asymmetry that the structure's symmetry forbids. Where it makes a site's atoms differ, the largest is given. An NQR line leaves out the hyperfine field of that order, which would split it.", "The remaining notes are on the crystal's structure and ground state.", "With spin–orbit coupling a gap in r²SCAN+U is usually too narrow, so it needn't be nearer the real one than the gap without.", "r²SCAN+U can choose the wrong magnetic order, or give one to a crystal that really has none."], "caution": "Some of these results are doubtful; see the notes after them.", "values": {"sites": {"Tl": {"Vzz_1e21_V_per_m2": 2.88, "asymmetry": 0.46}, "Pu": {"Vzz_1e21_V_per_m2": null}, "Br1": {"Vzz_1e21_V_per_m2": -3.54, "asymmetry": 0.0, "Vzz_axis": "along c", "isotope": "79Br", "quadrupole_coupling_size_MHz": 26.4, "highest_NQR_line_MHz": 13.2}, "Br2": {"Vzz_1e21_V_per_m2": 3.72, "asymmetry": 0.81, "Vzz_axis": "at 14° to its shortest bond (to Pu)", "isotope": "79Br", "quadrupole_coupling_size_MHz": 27.7, "highest_NQR_line_MHz": 15.3}}}, "structure": {"cell": {"a": 9.889, "c": 6.389}, "sites": [["Tl", "6k", 0.3839, 0, 0.2335], ["Pu", "1a", 0, 0, 0], ["Br", "2c", "1/3", "2/3", 0], ["Br", "6k", 0.257, 0, 0.7516]], "relaxed_in": "r²SCAN+U (U = 1 eV on Pu)", "starting_structure": "a calculated one from the Alexandria database"}, "ground_state": {"method": "r²SCAN+U", "program": "dft", "energy_above_hull_meV_per_atom": 71, "magnetic_order": "ferromagnetic", "kind_of_order_is_decided_in_this_method": false}, "notes_on_the_results": {"notes": ["In 10²¹ V/m², Vzz comes out as +14.6 (asymmetry 0.00) at Pu. That isn't given as a value, since the f shell may be partly filled, and this calculation can't be relied on for which of its orbitals are filled.", "By Löwdin's projections, Br1's p orbital along the axis of Vzz holds 1.85 electrons, and the two across it 1.79 each on average; Br2's p orbital along the axis of Vzz holds 1.76 electrons, and the two across it 1.79 each on average. These counts move charge from anions to cations, so they compare only between sites with like neighbours, and to about 0.03 electron. In our tests an imbalance of under 0.2 electron followed the gradient poorly.", "Where the asymmetry is near 1, Vzz's sign and axis say little.", "The remaining notes are on the crystal's structure and ground state.", "The ground state's moments on plutonium are the spins alone, without the orbital moments that spin–orbit coupling brings. The real moments on plutonium, and their order, may be quite different, or they may vanish.", "The magnetic order is undecided, since the lowest states are too close to rank with confidence.", "The gap depends on the order: in r²SCAN+U and on the same k-points, another state, with opposed spins and no net moment, has a gap that is 0.05 eV wider.", "The electrons with a U may settle in several states, and this is the lowest that a search found in this cell."]}, "run_times": {"this_property": ["r²SCAN+U single point with electric field gradients (15 atoms, 96 k-points, spin-polarised): 24 s on 16 vCPUs (AMD EPYC).", "r²SCAN+U single point (15 atoms, 96 k-points, spin-polarised): 49 s on 16 vCPUs (Intel Xeon).", "Together these used 19 vCPU-minutes."]}}